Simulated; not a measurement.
{"formula": "CrAs", "space_group": "P6_3/mmc", "property": "a calculation that gave no result", "of": {"calculation": "magnetocrystalline anisotropy", "settings": {"functional": "r2SCAN", "self-consistent": false}}, "method": {"name": "magnetocrystalline anisotropy, for the crystal as relaxed in r²SCAN", "program": "dft"}, "notes": ["The remaining notes are on the crystal's structure and ground state.", "r²SCAN can give a metal moments that are too large, or that the real one lacks, and can choose the wrong order.", "r²SCAN's large moments on Cr made several metals' volumes over 5% too large in our tests."], "caution": "The crystal's structure or ground state is in some doubt; see the notes after the results.", "structure": {"cell": {"a": 3.759, "c": 5.46}, "sites": [["Cr", "2a", 0, 0, 0], ["As", "2c", "1/3", "2/3", 0.25]], "relaxed_in": "r²SCAN", "starting_structure": "a measured one from the Crystallography Open Database"}, "ground_state": {"method": "r²SCAN", "program": "dft", "energy_above_hull_meV_per_atom": 0, "magnetic_order": "antiferromagnetic"}, "notes_on_the_results": {"notes": ["The anisotropy is not settled, since the spins' response to spin–orbit coupling comes out unstable. An unstable response may be the method's fault, or the calculated collinear order may be no minimum.", "The remaining notes are on the crystal's structure and ground state.", "Its volume ends 7% larger than in the measured structure from which it began, which is beyond the usual error.", "The crystal's relaxation began in space group Pnma with 8 atoms in the primitive cell, and ended within 0.03 Å of the higher symmetry of space group P6_3/mmc."]}, "run_times": {"this_calculation": ["r²SCAN single point with force-theorem magnetic anisotropy, stopped by an error, 3 runs (8 atoms, 350 k-points, spin-polarised): 22 s to 2.6 min each on 16 vCPUs, summing to 4.1 min."]}}